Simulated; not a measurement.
{"formula": "NiAsS", "space_group": "P2_1/c", "property": "band gap", "method": {"name": "HSE06, without phonons or spin–orbit coupling", "program": "dft", "known_error": "In our tests HSE06 left no gap in two magnets that are measured to have one of about 1 eV or more."}, "notes": ["The calculation keeps the crystal's symmetry, so it could miss a gap that needs orbitals or charges to order, or atoms to pair."], "caution": "The crystal's structure or ground state is in some doubt; see the notes after the results.", "values": {"band_gap_eV": 0.0, "sizes_of_the_largest_moments_within_atomic_spheres_μB": {"Ni": 0.94}}, "structure": {"cell": {"a": 5.848, "b": 5.664, "c": 5.888, "beta": 104.41}, "sites": [["Ni", "4e", 0.2401, 0.0058, 0.2417], ["As", "4e", 0.3534, 0.6228, 0.1438], ["S", "4e", 0.1507, 0.1205, 0.8429]], "relaxed_in": "r²SCAN", "starting_structure": "a calculated one from the Alexandria database"}, "ground_state": {"method": "r²SCAN", "program": "dft", "energy_above_hull_meV_per_atom": 9, "band_gap_eV": 0.0, "magnetic_order": "antiferromagnetic", "kind_of_order_is_decided_in_this_method": false}, "notes_on_the_results": {"notes": ["The remaining notes are on the crystal's structure and ground state.", "The crystal lies 9 meV per atom above another structure of this formula, a measured one (COD 9012258) in space group P2_13.", "The magnetic order is undecided, since the lowest states are too close to rank with confidence. DFT often gives a metal weak moments that the real one lacks, so this one's may not be real."]}, "run_times": {"this_property": ["HSE06 single point with band energies, 2 runs (12 atoms, 90 k-points, bands at 13 k-points, spin-polarised): 2.7 to 3.3 min each on 16 vCPUs (Intel Xeon).", "PBEsol+U single point, 6 runs (12 atoms, 18 k-points, spin-polarised): 17 to 20 s each on 4 vCPUs (Intel Xeon), summing to 1.9 min.", "PBEsol+U search for the lowest filling of the orbitals (12 atoms, 18 k-points, spin-polarised, light settings): 92 s on 4 vCPUs (Intel Xeon).", "Together these used 1.8 vCPU-hours."]}}